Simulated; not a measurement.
{"formula": "Li2NiNpO6", "space_group": "P1", "property": "magnetic ground state among collinear orders", "method": {"name": "r²SCAN+U (U = 2.4 eV on Ni and 1 eV on Np)", "program": "dft", "known_error": "On oxides and halides with a U in our tests, it told rightly whether a magnet has a net moment or is an antiferromagnet in 158 of 184, missed measured ordered moments by 0.3 μB on average, and gave an order to 10 of 11 that really have none."}, "notes": ["The moments are spins alone, and a site's is that within a sphere whose radius is about 0.4 of its atom's shortest bond.", "A label such as O1 counts that element's sites, in the structure's order.", "The values with spin–orbit coupling rest on a further run, with no atom moved and the spins started along c. All the others leave it out.", "In our tests on oxides, the gap in r²SCAN with a U missed measured ones by 0.5 eV on average, and was about as often too wide as too narrow."], "caution": "Some of these results are doubtful; see the notes after them.", "values": {"magnetic_order": "ferromagnetic", "kind_of_order_is_decided_in_this_method": true, "net_moment_μB_per_formula_unit": 1.0, "magnetisation_T": 0.11, "site_moments_μB": {"Ni": 1.06, "Np": 0.09, "O1": -0.07, "O2": -0.06, "O3": -0.06, "O4": -0.06}, "with_spin_orbit": {"sizes_of_spin_moments_μB": {"Ni": 1.08}, "net_spin_moment_μB_per_formula_unit": 1.02}, "without_it_on_the_same_k_points": {"sizes_of_spin_moments_μB": {"Ni": 1.06}, "net_spin_moment_μB_per_formula_unit": 1.0}, "list_of_orders": [{"order": "parallel spins", "energy_meV_per_magnetic_atom": 0}, {"order": "spins opposed in all of the Ni–Ni pairs at 5.08 Å, none at 5.11 Å and none at 5.57 Å", "energy_meV_per_magnetic_atom": 1.8}, {"order": "spins opposed in all of the Ni–Ni pairs at 5.08 Å, all at 5.11 Å and all at 5.57 Å", "energy_meV_per_magnetic_atom": 2.0}, {"order": "spins opposed in none of the Ni–Ni pairs at 5.08 Å, all at 5.11 Å and all at 5.57 Å", "energy_meV_per_magnetic_atom": 2.6}]}, "structure": {"cell": {"a": 5.084, "b": 5.11, "c": 5.395, "alpha": 61.63, "beta": 89.44, "gamma": 62.06}, "sites": [["Li", "1a", 0, 0, 0], ["Li", "1a", 0.4445, 0.0345, 0.4801], ["Ni", "1a", 0.2561, 0.4427, 0.8563], ["Np", "1a", 0.754, 0.4467, 0.3553], ["O", "1a", 0.0395, 0.2901, 0.1174], ["O", "1a", 0.1372, 0.3031, 0.6336], ["O", "1a", 0.3725, 0.5517, 0.1074], ["O", "1a", 0.4995, 0.5726, 0.6192], ["O", "1a", 0.6566, 0.9188, 0.1308], ["O", "1a", 0.8536, 0.9749, 0.6048]], "relaxed_in": "r²SCAN+U (U = 2.4 eV on Ni and 1 eV on Np)", "starting_structure": "a calculated one from the Alexandria database"}, "ground_state": {"method": "r²SCAN+U", "program": "dft", "energy_above_hull_meV_per_atom": 140}, "notes_on_the_results": {"notes": ["By their coarse meshes of k-points, the list's energies can be several meV off.", "This is the lowest state found from ten collinear starts. The list's distances and energies, per Ni, are from rougher runs with fewer k-points, on the structure relaxed from parallel spins. With the full k-points, and relaxed only where that promised a gain, the best other state lies 1.8 meV per Ni higher. The list leaves out further states, from +3.1 up.", "The electrons with a U may settle in several states, and this is the lowest that a search found in this cell."]}}